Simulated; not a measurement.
{"formula": "Pb4FeSb6S14", "space_group": "P2_1/c", "property": "a first look at the mean thermal expansion and, from orthorhombic up, each axis's", "method": {"name": "quasi-harmonic phonons in a learned potential, starting from the crystal as relaxed in r²SCAN", "program": "the learned potential PET-OMat", "settings": {"potential": "PET-OMat"}, "in_general": "The potential, not DFT, relaxes the crystal, whose phonons are calculated with it pulled and pushed. Grüneisen's relation gives the expansion, at the volume of 0 K. A potential's phonons can change erratically with strain. Which axis expands most is often wrong. The potential gives the forces and stresses. Our own scripts relax the crystal and take its compliance and force constants by finite differences, phonopy interpolates those, and the scripts sum over the modes."}, "caution": "Some of these results are doubtful; see the notes after them.", "structure": {"cell": {"a": 4.095, "b": 19.409, "c": 15.75, "beta": 92.14}, "sites": [["Pb", "4e", 0.0403, 0.1387, 0.1792], ["Pb", "4e", 0.0717, 0.2438, 0.4207], ["Fe", "2a", 0, 0, 0], ["Sb", "4e", 0.3544, 0.6611, 0.8751], ["Sb", "4e", 0.3591, 0.5548, 0.1052], ["Sb", "4e", 0.3918, 0.0579, 0.8172], ["S", "4e", 0.0133, 0.6017, 0.5831], ["S", "4e", 0.0303, 0.0083, 0.2844], ["S", "4e", 0.0572, 0.1062, 0.4985], ["S", "4e", 0.1039, 0.2027, 0.7172], ["S", "4e", 0.4107, 0.7304, 0.4538], ["S", "4e", 0.4382, 0.6617, 0.1869], ["S", "4e", 0.4726, 0.5449, 0.4064]], "relaxed_in": "r²SCAN", "starting_structure": "a measured one from the Crystallography Open Database"}, "values": {"mean_linear_thermal_expansion_at_300_K_by_a_learned_potential_in_10⁻⁶/K": null, "mean_linear_thermal_expansion_from_300_to_1000_K_by_a_learned_potential_in_10⁻⁶/K": null, "mean_Grüneisen_parameter_at_300_K_by_a_learned_potential": null, "thermal_pressure_coefficient_at_300_K_by_a_learned_potential_in_MPa/K": null, "Reuss_bulk_modulus_at_300_K_by_a_learned_potential_in_GPa": null, "heat_capacity_at_constant_pressure_at_300_K_by_a_learned_potential_in_J/(K·mol_of_atoms)": null, "thermal_expansion_along_a_at_300_K_by_a_learned_potential_in_10⁻⁶/K": null, "thermal_expansion_along_b_at_300_K_by_a_learned_potential_in_10⁻⁶/K": null, "thermal_expansion_along_c_at_300_K_by_a_learned_potential_in_10⁻⁶/K": null}, "notes_on_the_results": {"notes": ["Thermal expansion, quasi-harmonic to first order, in the learned potential PET-OMat, which learned PBE: not settled, since on a structure that the potential relaxed and DFT didn't, the crystal's phonons, averaged over its pulls and pushes, have an imaginary mode of 53i cm⁻¹ at q = (0.42, 0.12, −0.08), which has 79% of its kinetic energy on Fe. It may be unstable, or turn so under a slight strain, but a potential can also invent such a mode. Here q is in the reciprocal axes of the conventional cell."]}, "run_times": {"this_calculation": ["The learned potential PET-OMat, relaxation (50 atoms): 22 s on 4 vCPUs (AMD EPYC).", "The learned potential PET-OMat, relaxation, and quasi-harmonic phonons in supercells (50-atom unit cell): 3.2 min on 16 vCPUs (Intel Xeon).", "Together these used 53 vCPU-minutes."]}}